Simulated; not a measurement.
{"formula": "RbAgMgSe2", "space_group": "Cmme", "property": "orbital make-up of the electronic states", "method": {"name": "r²SCAN+rVV10, with Löwdin's projections of the states", "program": "our DFT code", "known_error": "In our tests on 61 crystals, our DFT code and VASP agreed within 0.05 eV on a centre and 1 point on a share nine times in ten, but another choice of orbitals often changes a share by 10 to 60% of itself, and typically moves a centre by 0.1 eV, or by 0.3 for an early metal's d and 0.7 for a metal's p."}, "notes": ["Our DFT code projects the states on free atoms' orbitals, made orthogonal by Löwdin's method, and our own script averages over energy, so counts and shares are approximate.", "A shell's centre is the mean energy of the middle 80% of its filled states, over all its element's atoms, and its marks are the means around their 10% and 90% points. Its count includes its share of the bonds, so a formally empty shell has one too.", "Energies are from the valence-band top, and states are counted down to −12 eV, or −17 for Rb 4p and Se 4p. A shell may have gaps between its marks, so its centre is a mean and needn't be a level. Weight in a distant band can pull a mark far out, and the centre too.", "The shares of the highest filled and the lowest empty state are means over any states that are degenerate with them. Those within 0.3 eV can differ, since a flatter band nearby can outweigh that state.", "These states are calculated without spin–orbit coupling, which would split Rb 4p and Se 4p.", "The remaining notes are on the crystal's structure and ground state.", "r²SCAN+rVV10 puts Cu's and Ag's filled d levels too high, so such a compound's gap is typically 0.6 to 1.1 eV too narrow, and can close."], "caution": "Some of these results are doubtful; see the notes after them.", "structure": {"cell": {"a": 6.257, "b": 14.265, "c": 6.259}, "sites": [["Rb", "4g", 0, 0.25, 0.2275], ["Ag", "4c", 0, 0, 0], ["Mg", "4b", 0.25, 0, 0.5], ["Se", "8m", 0, 0.1143, 0.7035]], "relaxed_in": "r²SCAN+rVV10", "starting_structure": "a calculated one from the Alexandria database"}, "values": {"filled_shells": {"Rb 4p": {"electrons_per_atom": 6.0, "centre_eV": -10.92, "lower_mark_eV": -11.0, "upper_mark_eV": -10.8}, "Ag 4d": {"electrons_per_atom": 9.8, "centre_eV": -3.53, "lower_mark_eV": -4.4, "upper_mark_eV": -2.1}, "Se 4p": {"electrons_per_atom": 5.2, "centre_eV": -1.88, "lower_mark_eV": -4.0, "upper_mark_eV": -0.7}}, "shares_within_0.3_eV_of_the_valence_band_top_percent": {"Se 4p": 57, "Ag 4d": 28, "the rest": 16}, "shares_within_0.3_eV_of_the_conduction_band_bottom_percent": {"Se 4p": 14, "Ag 4d": 5, "the rest": 81}, "shares_of_the_highest_filled_state_percent": {"Se 4p": 52, "Ag 4d": 30, "the rest": 18}, "shares_of_the_lowest_empty_state_percent": {"Se 4p": 14, "Ag 4d": 8, "the rest": 79}}, "ground_state": {"method": "r²SCAN+rVV10", "program": "our DFT code", "energy_above_hull_meV_per_atom": 19, "magnetic_order": "none"}, "notes_on_the_results": {"notes": ["The highest energy at which Rb 4p holds most of the states is −10.80 eV, and the next band begins 6.15 eV above that.", "The rest of the states lies in shells that aren't named, such as most elements' outer s, or in no orbital, as between the atoms. At the conduction-band bottom it is so large that the named shells are a poor description. Most metals' empty p shells aren't projected on, so their neighbours' counts and shares take in part of that weight."]}, "run_times": {"this_property": ["Our DFT code, r²SCAN+rVV10 single point with density of states (10 atoms, 100 k-points, 900-point k-mesh for the density of states): 37 s on 16 vCPUs (Intel Xeon)."]}}